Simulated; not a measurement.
{"formula": "C14H10N2O5Zn", "space_group": "P2/c", "property": "spin–orbit splittings at the band edges", "method": {"name": "r²SCAN with spin–orbit coupling", "program": "dft", "known_error": "In our tests on 11 semiconductors with no atom heavier than tellurium, r²SCAN's split-off energies were typically 5% under the measured ones (in Carrier and Wei, arXiv:cond-mat/0403409), while its gaps are usually too narrow, and its spin splittings have had only one test against measurement (Sakano et al., arXiv:1205.3005)."}, "notes": ["The bands, and so the gap, were made self-consistent with spin–orbit coupling, with no atom moved.", "The crystal has an inversion, which with time reversal keeps every level twofold, so no band's spins are split.", "Coordinates of k are in the reciprocal axes of the conventional cell.", "The remaining notes are on the crystal's structure and ground state.", "The gap in r²SCAN+rVV10 is typically 20 to 30% too narrow, by our tests."], "structure": {"cell": {"a": 14.438, "b": 6.375, "c": 6.872, "beta": 92.32}, "sites": [["N", "4g", 0.4602, 0.0347, 0.4785], ["H", "4g", 0.0286, 0.4076, 0.8481], ["H", "4g", 0.1754, 0.4722, 0.0578], ["H", "4g", 0.2904, 0.1204, 0.3953], ["H", "4g", 0.3341, 0.3927, 0.634], ["H", "4g", 0.4701, 0.3734, 0.099], ["Zn", "2e", 0, 0.1887, 0.25], ["C", "4g", 0.128, 0.0842, 0.9281], ["C", "4g", 0.2228, 0.1681, 0.9701], ["C", "4g", 0.2354, 0.3731, 0.038], ["C", "4g", 0.2994, 0.0389, 0.9474], ["C", "4g", 0.3244, 0.448, 0.0819], ["C", "4g", 0.3882, 0.1128, 0.9957], ["C", "4g", 0.4006, 0.3191, 0.0622], ["O", "2e", 0, 0.4971, 0.25], ["O", "4g", 0.0579, 0.1939, 0.9668], ["O", "4g", 0.1213, 0.097, 0.3537]], "relaxed_in": "r²SCAN+rVV10", "starting_structure": "a measured one from the Crystallography Open Database"}, "values": {"r²SCAN_gap_without_the_coupling_eV": 1.96, "r²SCAN_gap_with_the_coupling_eV": 1.96, "valence_top_at": "near k = (0.29, 0.5, 0.25)", "conduction_bottom_at": "zone-boundary point k = (0.5, 0, 0)", "valence_spin_splitting_meV": 0, "valence_spin_splitting_coefficient_α_eV_Å": 0, "conduction_spin_splitting_meV": 0, "conduction_spin_splitting_coefficient_α_eV_Å": 0}, "ground_state": {"method": "r²SCAN+rVV10", "program": "dft", "energy_above_hull_meV_per_atom": 231, "magnetic_order": "none"}, "notes_on_the_results": {"notes": ["Without the coupling, neither edge is a threefold level that lies clear of the other bands, so no split-off energy is given."]}, "run_times": {"this_property": ["r²SCAN single point, 2 runs (64 atoms): 8 s (18 k-points) and 19 s (60 k-points) on 16 vCPUs (AMD EPYC).", "r²SCAN single point with band energies, 2 runs (64 atoms, 18 k-points): 12 s (bands at 15 k-points) and 26 s (bands at 58 k-points) on 16 vCPUs (AMD EPYC).", "r²SCAN+SOC single point with band energies (64 atoms, 18 k-points, with a search for the band edges over many further k-points): 35 s on 16 vCPUs (AMD EPYC).", "Together these used 27 vCPU-minutes."]}}